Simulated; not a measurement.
{"formula": "MgCO3", "space_group": "R-3c", "property": "relaxed structure and ground state", "method": {"name": "SCAN", "program": "VASP 6.6.1", "in_general": "The crystal is relaxed with density functional theory in VASP, a plane-wave PAW code, using SCAN, a meta-GGA functional, with spin. DFT starts from a learned potential's guess (PET-MAD or PET-OMat) where that lies near the starting structure, and from the starting structure too where the guess goes far. A few collinear magnetic orders are tried wherever a moment survives, and the relaxation keeps the starting symmetry unless such an order lowers it. All this is at 0 K, for perfectly ordered crystals, without zero-point energy, spin–orbit coupling, a Hubbard U or long-range dispersion forces. VASP gives the energies, forces and stresses, and our own optimiser moves the atoms and the cell, with the stress corrected for the finite cutoff."}, "structure": {"cell": {"a": 4.619, "c": 14.867}, "sites": [["Mg", "6b", 0, 0, 0], ["C", "6a", 0, 0, 0.25], ["O", "18e", 0.2775, 0, 0.25]], "relaxed_in": "SCAN", "starting_structure": "a measured one from the Crystallography Open Database", "before_relaxation": {"space_group": "R-3c", "cell": {"a": 4.635, "c": 15.019}, "sites": [["Mg", "6b", 0, 0, 0], ["C", "6a", 0, 0, 0.25], ["O", "18e", 0.2778, 0, 0.25]]}}, "values": {"volume_Å3_per_atom": 9.16, "density_g_per_cm3": 3.06, "formation_energy_eV_per_atom": -2.257, "band_gap_eV": 5.81, "least_direct_gap_eV": 6.43, "magnetic_order": "none"}, "measured": ["Measured at 297 K: a = 4.635 Å and c = 15.019 Å (Markgraf and Reeder, American Mineralogist 70, 590, 1985; COD 9000971). The relaxed volume is 1.7% smaller. In the measured cell, the relaxed fractional coordinates put every atom within 0.01 Å of its measured place."], "notes_on_the_results": {"notes": ["Relaxed MgCO₃: space group R-3c, 10 atoms in the primitive cell, 9.16 Å³ per atom, 3.06 g/cm³", "Neighbours: Mg has 6 O at 2.09 Å [MgO₆ octahedron]. C has 3 O at 1.28 Å. O has 1 C at 1.28 Å and 2 Mg at 2.09 Å. The shortest Mg–Mg distance is 3.64 Å.", "Formation energy: −2.257 eV per atom, from hcp Mg (space group P6_3/mmc), graphite (space group P6_3/mmc) and O₂ molecules.", "Magnetism: no moments survive from a start with parallel spins.", "Band gap (SCAN): 5.81 eV, indirect, from a point near k = (0.31, 0.31, 0) to a point near k = (0, 0, 1). The least direct gap is 6.43 eV, at a point near k = (0.02, 0, 0.56). Here k is in the reciprocal axes of the conventional cell."]}, "run_times": {"this_calculation": ["VASP, SCAN single point, 2 runs (10 atoms): 73 s (4×4×4 k-mesh, spin-polarised, light settings) and 81 s (245 k-points) on 4 vCPUs (Intel Xeon).", "The learned potential PET-OMat, finite-difference Hessian to precondition DFT's relaxation (10 atoms): 9 s on 4 vCPUs (AMD EPYC).", "VASP, SCAN relaxation (10 atoms, 4×4×4 k-mesh, 3 steps): 1.8 min on 4 vCPUs (Intel Xeon).", "VASP, SCAN single point with band energies (10 atoms, 100 k-points, bands at 132 k-points): 3.8 min on 4 vCPUs (Intel Xeon).", "Together these used 33 vCPU-minutes."]}}